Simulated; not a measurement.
{"formula": "Cu7Zn3", "space_group": "C2/m", "property": "orbital make-up of the electronic states", "method": {"name": "r²SCAN, with Löwdin's projections of the states", "program": "our DFT code", "known_error": "In our tests on 61 crystals, our DFT code and VASP agreed within 0.05 eV on a centre and 1 point on a share nine times in ten, but another choice of orbitals often changes a share by 10 to 60% of itself, and typically moves a centre by 0.1 eV, or by 0.3 for an early metal's d and 0.7 for a metal's p."}, "notes": ["Our DFT code projects the states on free atoms' orbitals, made orthogonal by Löwdin's method, and our own script averages over energy, so counts and shares are approximate.", "A shell's centre is the mean energy of the middle 80% of its filled states, over all its element's atoms, and its marks are the means around their 10% and 90% points. Its count includes its share of the bonds, so a formally empty shell has one too.", "In our tests against measurement (in arXiv:1505.05245 and arXiv:2007.11150), r²SCAN put the d states of Zn and Cd 1.6 to 3.2 eV too high.", "Energies are from the Fermi level, and states are counted down to −12 eV, or −17 for Zn 3d. A shell may have gaps between its marks, so its centre is a mean and needn't be a level. Weight in a distant band can pull a mark far out, and the centre too.", "Densities of states are of both spins, and are converged to about 5%, except beside narrow peaks and in dips. Those at the Fermi level are averaged over about 0.1 eV, so beside a steep edge they take in its tail."], "caution": "Some of these results are doubtful; see the notes after them.", "values": {"filled_shells": {"Cu 3d": {"electrons_per_atom": 9.8, "centre_eV": -3.25, "lower_mark_eV": -4.6, "upper_mark_eV": -2.2}, "Zn 3d": {"electrons_per_atom": 10.0, "centre_eV": -7.76, "lower_mark_eV": -8.1, "upper_mark_eV": -7.1}}, "states_at_the_fermi_level_per_eV_per_atom": 0.28, "mean_states_per_eV_per_atom_in_ranges_from_the_fermi_level": {"−1.5 to 0 eV": 0.3, "−0.3 to 0 eV": 0.28, "0 to 0.3 eV": 0.27, "0 to 1.5 eV": 0.24}, "shares_at_the_fermi_level_percent": {"Cu 3d": 22, "Zn 3d": 1, "the rest": 77}, "states_at_the_fermi_level_per_eV_per_atom_of_its_element": {"Cu 3d": 0.088, "Zn 3d": 0.007}}, "structure": {"cell": {"a": 13.103, "b": 3.659, "c": 5.126, "beta": 101.98}, "sites": [["Cu", "2a", 0, 0, 0], ["Cu", "4i", 0.2, 0, 0.6013], ["Cu", "4i", 0.4001, 0, 0.1964], ["Cu", "4i", 0.4012, 0, 0.6976], ["Zn", "2c", 0, 0, 0.5], ["Zn", "4i", 0.1985, 0, 0.1079]], "relaxed_in": "r²SCAN", "starting_structure": "a calculated one from the Alexandria database"}, "ground_state": {"method": "r²SCAN", "program": "our DFT code", "energy_above_hull_meV_per_atom": 2, "magnetic_order": "none"}, "notes_on_the_results": {"notes": ["Within 1.5 eV of the Fermi level the density of states, per eV and atom and averaged over about 0.1 eV, is highest (0.36) at the lower end of that range. Within 1.5 eV of the Fermi level it is lowest (0.21) at the upper end of that range.", "The rest of the states lies in shells that aren't named, such as most elements' outer s, or in no orbital, as between the atoms. At the Fermi level it is so large that the named shells are a poor description. Most metals' empty p shells aren't projected on, so their neighbours' counts and shares take in part of that weight."]}, "run_times": {"this_property": ["Our DFT code, r²SCAN single point with density of states (10 atoms, 700 k-points, 4,693-point k-mesh for the density of states): 60 s on 16 vCPUs (AMD EPYC)."]}}